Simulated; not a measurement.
{"formula": "Mn2FeSe4", "space_group": "C2/m", "property": "magnetic ground state among collinear orders", "method": {"name": "r²SCAN", "program": "dft", "known_error": "On metals of V to Ni other than oxides and halides in our tests, it told rightly whether a magnet has a net moment or is an antiferromagnet in 82 of 96, made strong magnets' net moments 14% too large on average, and gave moments to 13 of 22 that have no magnetic order. Its competing phases and elements may have used any of our builds. Put on one zero, their energies agreed within 0.13 meV per atom in nine of ten, but about one magnetic run in fifty ended in another state."}, "notes": ["The moments are spins alone, and a site's is that within a sphere whose radius is about 0.4 of its atom's shortest bond.", "A label such as Se1 counts that element's sites, in the structure's order.", "The polarisation is averaged over about 0.1 eV.", "Without a U, r²SCAN can turn an insulating sulfide or selenide with moments into a metal, as r²SCAN did GaV₄S₈ in our tests, though most such metals had no gap in HSE06 either.", "r²SCAN can give a metal moments that are too large, or that the real one lacks, and can choose the wrong order."], "caution": "Some of these results are doubtful; see the notes after them.", "values": {"magnetic_order": "ferrimagnetic", "kind_of_order_is_decided_in_this_method": true, "net_moment_μB_per_formula_unit": 4.0, "magnetisation_T": 0.33, "site_moments_μB": {"Mn": 3.95, "Fe": -3.51, "Se1": -0.15, "Se2": -0.16}, "spin_polarisation_at_fermi_level_percent": 100, "whole_band_gap_of_the_insulating_spin_eV": 1.18, "list_of_orders": [{"order": "the ground state's order (spins opposed in all of the Fe–Mn pairs at 2.97 Å, none of the Mn–Mn pairs at 3.57 Å, none at 3.96 Å, all of the Fe–Mn pairs at 4.83 Å and none of the Mn–Mn pairs at 5.50 Å)", "energy_meV_per_magnetic_atom": -149}, {"order": "spins opposed in all of the Fe–Mn pairs at 2.97 Å, none of the Mn–Mn pairs at 3.57 Å, all at 3.96 Å, all of the Fe–Mn pairs at 4.83 Å and all of the Mn–Mn pairs at 5.50 Å", "energy_meV_per_magnetic_atom": -83}, {"order": "spins opposed in all of the Fe–Mn pairs at 2.97 Å, all of the Mn–Mn pairs at 3.57 Å, none at 3.96 Å, all of the Fe–Mn pairs at 4.83 Å and all of the Mn–Mn pairs at 5.50 Å", "energy_meV_per_magnetic_atom": -65}, {"order": "parallel spins", "energy_meV_per_magnetic_atom": 0}]}, "structure": {"cell": {"a": 13.262, "b": 3.683, "c": 6.431, "beta": 117.51}, "sites": [["Mn", "4i", 0.2625, 0, 0.2831], ["Fe", "2a", 0, 0, 0], ["Se", "4i", 0.1161, 0, 0.4424], ["Se", "4i", 0.3684, 0, 0.0273]], "relaxed_in": "r²SCAN", "starting_structure": "a calculated one from the Alexandria database"}, "ground_state": {"method": "r²SCAN", "program": "dft", "energy_above_hull_meV_per_atom": 36}, "notes_on_the_results": {"notes": ["By their coarse meshes of k-points, the list's energies can be several meV off.", "The crystal lies 36 meV per atom above another structure of this formula, one from our own calculations in space group Fd-3m.", "Spins are opposed in all of the Fe–Mn pairs at 3.09 Å and in none of the Mn–Mn pairs at 3.48 Å.", "This is the lowest state found from 19 collinear starts. The list's distances and energies, per Mn or Fe atom, are from rougher runs with fewer k-points, on the structure relaxed from parallel spins. With the two compared states relaxed and with the full k-points, this state lies 174 meV per Mn or Fe atom below parallel spins. The list leaves out further states, from −30 up.", "It is a half-metal, with its gap in the minority spin."]}}